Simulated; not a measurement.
{"formula": "CaNi4Zn", "space_group": "P-6m2", "property": "orbital make-up of the electronic states", "method": {"name": "r²SCAN, with Löwdin's projections of the states", "program": "our DFT code", "known_error": "In our tests on 61 crystals, our DFT code and VASP agreed within 0.05 eV on a centre and 1 point on a share nine times in ten, but another choice of orbitals often changes a share by 10 to 60% of itself, and typically moves a centre by 0.1 eV, or by 0.3 for an early metal's d and 0.7 for a metal's p."}, "notes": ["Our DFT code projects the states on free atoms' orbitals, made orthogonal by Löwdin's method, and our own script averages over energy, so counts and shares are approximate.", "A shell's centre is the mean energy of the middle 80% of its filled states, over all its element's atoms, and its marks are the means around their 10% and 90% points. Its count includes its share of the bonds, so a formally empty shell has one too.", "In our tests against measurement (in arXiv:1505.05245 and arXiv:2007.11150), r²SCAN put the d states of Zn and Cd 1.6 to 3.2 eV too high.", "Energies are from the Fermi level, and states are counted down to −12 eV, or −17 for Zn 3d. A shell may have gaps between its marks, so its centre is a mean and needn't be a level. Weight in a distant band can pull a mark far out, and the centre too.", "Densities of states are of both spins, and are converged to about 5%, except beside narrow peaks and in dips. Those at the Fermi level are averaged over about 0.1 eV, so beside a steep edge they take in its tail.", "The rest of the states lies in shells that aren't named, such as most elements' outer s, or in no orbital, as between the atoms. Most metals' empty p shells aren't projected on, so their neighbours' counts and shares take in part of that weight.", "The empty d shell of Ca is projected on for the shares, and not for the counts.", "The d shell of Ca is wide enough to take in part of the neighbours' states, so its weight at the Fermi level can be too high."], "caution": "The crystal's structure or ground state is in some doubt; see the notes after the results.", "values": {"filled_shells": {"Ni 3d": {"electrons_per_atom": 9.0, "centre_eV": -1.76, "lower_mark_eV": -3.2, "upper_mark_eV": -0.6}, "Zn 3d": {"electrons_per_atom": 10.0, "centre_eV": -7.43, "lower_mark_eV": -7.6, "upper_mark_eV": -7.2}}, "states_at_the_fermi_level_per_eV_per_atom": 0.96, "mean_states_per_eV_per_atom_in_ranges_from_the_fermi_level": {"−1.5 to 0 eV": 1.83, "−0.3 to 0 eV": 0.87, "0 to 0.3 eV": 0.73, "0 to 1.5 eV": 0.48}, "shares_at_the_fermi_level_percent": {"Ni 3d": 84, "Ca 3d": 2, "the rest": 13}, "states_at_the_fermi_level_per_eV_per_atom_of_its_element": {"Ca 3d": 0.12, "Ni 3d": 1.21, "Zn 3d": 0.02}}, "structure": {"cell": {"a": 4.966, "c": 3.898}, "sites": [["Ca", "1a", 0, 0, 0], ["Ni", "1c", "1/3", "2/3", 0], ["Ni", "3k", 0.498, 0.502, 0.5], ["Zn", "1e", "2/3", "1/3", 0]], "relaxed_in": "r²SCAN", "starting_structure": "a calculated one, made by putting other elements into a structure from the Materials Project or the Crystallography Open Database and relaxing it with the learned potential PET-OMat"}, "ground_state": {"method": "r²SCAN", "program": "our DFT code", "energy_above_hull_meV_per_atom": 0, "magnetic_order": "ferromagnetic"}, "notes_on_the_results": {"notes": ["Within 1.5 eV of the Fermi level the density of states, per eV and atom and averaged over about 0.1 eV, is highest (2.66) at −0.95 eV. Within 1.5 eV of the Fermi level it is lowest (0.38) at +1.35 eV.", "The remaining notes are on the crystal's structure and ground state.", "DFT often gives a metal weak moments that the real one lacks, so this one's may not be real."]}, "run_times": {"this_property": ["Our DFT code, r²SCAN single point with density of states, 2 runs (6 atoms, 576 k-points, 3,825-point k-mesh for the density of states, spin-polarised): 32 to 37 s each on 16 vCPUs (AMD EPYC).", "Of these, the runs added for the analysis of the shells (methods run: r²SCAN) used 8.5 vCPU-minutes.", "Of these, the runs added for the analysis of the Fermi level (methods run: r²SCAN) used 9.9 vCPU-minutes.", "A calculation may also rest on runs that weren't added for it."]}}